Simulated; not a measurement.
{"formula": "Cs2SrYbSb2", "space_group": "P-4m2", "property": "Bader charges", "method": {"name": "r²SCAN+rVV10, with Bader's analysis of the density", "program": "our DFT code", "known_error": "In our tests on over 100 crystals, our DFT code's and VASP's mean charges of an element differed by 0.01 e in the median, and by about 0.3 e at most, in perchlorates, where our DFT code's match a calculation with all the electrons."}, "notes": ["A Bader charge is not an oxidation state: in a salt it's usually smaller, and in an alloy it also counts how the atoms share the space.", "Our own script averages the atoms' charges, and gives any maximum of the density on a bond between two like atoms of a non-metal or metalloid to those atoms.", "The values leave out spin–orbit coupling.", "The remaining notes are on the crystal's structure and ground state.", "r²SCAN binds trivalent Yb too weakly, by about 0.6 eV for each Yb atom beyond its usual error, and divalent YbCl₂ by 0.4, in our tests against measurement.", "r²SCAN puts ytterbium's filled 4f states too high, so the real gap may be much wider than r²SCAN's.", "With spin–orbit coupling a gap in r²SCAN+rVV10 is usually too narrow, so it needn't be nearer the real one than the gap without."], "structure": {"cell": {"a": 5.506, "c": 8.797}, "sites": [["Cs", "2g", 0, 0.5, 0.3676], ["Sr", "1a", 0, 0, 0], ["Yb", "1b", 0.5, 0.5, 0], ["Sb", "2g", 0, 0.5, 0.8075]], "relaxed_in": "r²SCAN+rVV10", "starting_structure": "a calculated one from the Open Quantum Materials Database"}, "values": {"mean_charges_e": {"Cs": 0.69, "Sr": 1.33, "Yb": 1.26, "Sb": -1.98}, "mean_basin_volumes_Å3": {"Cs": 45.1, "Sr": 22.1, "Yb": 23.1, "Sb": 64.3}}, "ground_state": {"method": "r²SCAN+rVV10", "program": "our DFT code", "energy_above_hull_meV_per_atom": 18, "magnetic_order": "none"}, "notes_on_the_results": {"notes": ["The remaining notes are on the crystal's structure and ground state.", "Spin–orbit coupling takes the ground state's density of states at the Fermi level from 0.00 to 2.12 per eV per atom."]}, "run_times": {"this_property": ["Our DFT code, r²SCAN+rVV10 single point with Bader charges (6 atoms, 150 k-points): 41 s on 4 vCPUs (Intel Xeon)."]}}